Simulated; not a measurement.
{"formula": "CsNaSbCl6", "space_group": "P312", "property": "relaxed structure and formation energy", "method": {"name": "r²SCAN+rVV10", "program": "dft"}, "notes": ["A learned potential took the relaxation's first steps, and DFT finished it. No distortion of lower symmetry was looked for, except any that an order of spins or orbitals brings, so the crystal may be unstable against one.", "The values with spin–orbit coupling rest on a further run, with no atom moved and the spins started along c. All the others leave it out.", "The hull is built from a list of measured and predicted phases of these elements, in the same method. Most of those were relaxed by a learned potential and then loosely by DFT, which in a few left the potential's cell as it was.", "The formation energy is relative to bcc Cs, bcc Na, rhombohedral Sb and Cl₂ molecules.", "Our list of phases has no other structure of this formula, so none was compared.", "Its gap is called direct or indirect in the zone of the magnetic cell, which is twice as large as the crystal's primitive cell and folds its bands.", "r²SCAN+rVV10 can choose the wrong magnetic order, or give one to a crystal that really has none."], "caution": "Some of these results are doubtful; see the notes after them.", "values": {"formation_energy_eV_per_atom": -1.528, "energy_above_hull_meV_per_atom": 96, "cohesive_energy_eV_per_atom": 2.93, "band_gap_eV": 0.42, "gap_is_direct": false, "least_direct_gap_eV": 0.47, "density_g_per_cm3": 2.62, "volume_Å3_per_atom": 34.58, "magnetic_order": "antiferromagnetic", "kind_of_order_is_decided_in_this_method": false, "net_moment_μB_per_formula_unit": 0.0, "formation_energy_with_spin_orbit_eV_per_atom": -1.524, "band_gap_with_spin_orbit_eV": 0.42, "dimensions_of_bonding": 3, "is_polar": false, "nearest_neighbours_Å": {"Sb–Cl": 2.53, "Na–Cl": 2.76, "Cs–Cl": 3.43}, "neighbours": {"Cs": "6 Cl at 3.43 Å [CsCl₆ octahedron, angles 80 to 104°]", "Na": "6 Cl at 2.76 Å [NaCl₆ octahedron, angles 78 to 95°]", "Sb": "6 Cl at 2.53 Å [SbCl₆ octahedron, angles 87 to 95°]", "Cl": "1 Sb at 2.53 Å, 1 Na at 2.76 Å and 1 Cs at 3.43 Å"}, "shortest_distances_of_other_pairs_Å": {"Na–Sb": 3.98}, "lowest_mixture_of_other_formulas": [{"formula": "CsSbCl6", "space_group": "C2/c", "share_of_atoms": 0.444, "formation_energy_eV_per_atom": -1.395, "structure_is_from": "the Materials Project"}, {"formula": "Cs3Sb2Cl9", "space_group": "P-3m1", "share_of_atoms": 0.233, "formation_energy_eV_per_atom": -1.716, "structure_is_from": "the Materials Project"}, {"formula": "NaCl", "space_group": "Fm-3m", "share_of_atoms": 0.222, "formation_energy_eV_per_atom": -2.147, "structure_is_from": "the Materials Project"}, {"formula": "CsSb4Cl13", "space_group": "I-4", "share_of_atoms": 0.1, "formation_energy_eV_per_atom": -1.262, "structure_is_by_analogy": true}], "energy_above_that_mixture_meV_per_atom": 96}, "structure": {"cell": {"a": 6.897, "c": 7.555}, "sites": [["Cs", "1a", 0, 0, 0], ["Na", "1d", "1/3", "2/3", 0.5], ["Sb", "1f", "2/3", "1/3", 0.5], ["Cl", "6l", 0.3798, 0.0259, 0.6945]], "relaxed_in": "r²SCAN+rVV10", "before_relaxation": {"source": "a calculated one from the Alexandria database", "space_group": "P312", "cell": {"a": 7.141, "c": 7.601}, "sites": [["Cs", "1a", 0, 0, 0], ["Na", "1d", "1/3", "2/3", 0.5], ["Sb", "1f", "2/3", "1/3", 0.5], ["Cl", "6l", 0.3882, 0.0313, 0.6948]]}}, "notes_on_the_results": {"notes": ["Through its 6 Cl, Na shares edges with 3 Sb. Through its 6 Cl, Sb shares edges with 3 Na. That count leaves out Cs.", "The magnetic order is undecided, since the lowest states are too close to rank with confidence.", "The gap depends on the order: in r²SCAN+rVV10 and on the same k-points, another state, with a net moment of 1.0 μB per formula unit, has a gap that is 0.16 eV narrower.", "In r²SCAN+rVV10, a gap as narrow as this crystal's is often half the real one, or less.", "By the formula's charges, its Sb has a partly filled s shell, so in the real crystal those ions may split into two valences, and have no moments. In our tests the lowest forms of BaBiO₃, SrBiO₃ and BiO₂ had two Bi sites and no moments."], "on_the_method": {"known_error": "On compounds with a large volume per atom in our tests, it missed measured formation enthalpies by 0.06 eV per atom and volumes by 1.7% on average. Its competing phases and elements may have used any of our builds. Put on one zero, their energies agreed within 0.13 meV per atom in nine of ten, but about one magnetic run in fifty ended in another state."}}, "run_times": {"relaxation_and_ground_state": ["The learned potential PET-MAD, first guess at the structure, which DFT may not use (9 atoms): 12 s on 4 vCPUs (Intel Xeon).", "r²SCAN+rVV10 single point, 6 runs (9 atoms): from 16 s (81 k-points, light settings) to 42 s (150 k-points, spin-polarised) on 4 vCPUs (Intel Xeon), summing to 2.5 min.", "r²SCAN+rVV10 single point, 4 runs (18 atoms, spin-polarised): from 11 s (50 k-points, light settings) to 20 s (48 k-points, light settings) on 16 vCPUs (Intel Xeon), summing to 66 s.", "r²SCAN+rVV10 relaxation (9 atoms, 81 k-points, spin-polarised, 7 steps): 26 s on 16 vCPUs (Intel Xeon).", "r²SCAN+rVV10 single point with band energies, 3 runs (18 atoms, spin-polarised): from 10 s (32 k-points, bands at 8 k-points) to 31 s (75 k-points, bands at 10 k-points) on 16 vCPUs (Intel Xeon), summing to 70 s.", "r²SCAN+rVV10+SOC single point with band energies (18 atoms, 32 k-points, bands at 8 k-points): 30 s on 16 vCPUs (Intel Xeon).", "Together these used 62 vCPU-minutes."]}}